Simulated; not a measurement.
{"formula": "BaYAuSi3", "space_group": "Fmmm", "property": "Mössbauer parameters", "of": {"nucleus": "197Au"}, "method": {"name": "r²SCAN", "program": "dft", "known_error": "Those of linear gold(I) were 11 to 38% too small, and those of square-planar gold(III) up to 1.9 mm/s off, most of all where the measured one is near zero."}, "notes": ["Spin–orbit coupling is left out, which can move the gradients at and beside Au. In our tests it moved some heavy elements' by next to nothing, and Bi's in Bi₂Se₃ by over half.", "The line was fitted to shifts from −1.47 to +2.45 mm/s, so one outside that range may be further off."], "structure": {"cell": {"a": 8.334, "b": 9.003, "c": 14.664}, "sites": [["Ba", "8f", 0.25, 0.25, 0.25], ["Y", "8h", 0, 0.2363, 0], ["Au", "8i", 0, 0, 0.3413], ["Si", "8i", 0, 0, 0.1579], ["Si", "16n", 0.2456, 0, 0.0784]], "relaxed_in": "r²SCAN", "starting_structure": "a calculated one from the Open Quantum Materials Database"}, "values": {"sites": {"Au": {"isomer_shift_mm_per_s": null, "quadrupole_splitting_mm_per_s": 3.29, "Vzz_1e21_V_per_m2": 29.7, "asymmetry": 0.52, "Vzz_axis": "along b"}}}, "ground_state": {"method": "r²SCAN", "program": "dft", "energy_above_hull_meV_per_atom": 91, "magnetic_order": "none"}, "notes_on_the_results": {"notes": ["The parameters are for atoms at rest. Velocities are for the γ ray of 77.3 keV. The splitting has the sign of eQVzz, for the ground level's tabulated quadrupole moment Q of +547 mb (Stone, IAEA, INDC(NDS)-0833, 2021).", "At Au the isomer shift comes out as +4.01 mm/s.", "By Löwdin's projections in the DFT code, Au's d orbitals hold 9.57 electrons, and dxy + dx²−y² − (dxz + dyz)/2 − dz² is −0.06, with z along the axis of Vzz. These counts move charge from anions to cations, so they compare only between sites with like neighbours, and to about 0.03 electron. A positive imbalance makes Vzz more positive, but uneven p orbitals, which aren't counted, often outweigh it.", "The isomer shift is against a source in Pt, from the density at the nucleus by a straight line that is fitted to the measured shifts of 12 sites. It misses those by nearly a fifth of their range, so the shift isn't given as a value."]}, "run_times": {"this_property": ["r²SCAN single point with electric field gradients (12 atoms, 720 k-points): 37 s on 4 vCPUs (Intel Xeon).", "r²SCAN single point with electric field gradients on a coarser k-mesh as a check (12 atoms, 360 k-points): 42 s on 4 vCPUs (Intel Xeon).", "r²SCAN single point (12 atoms, 360 k-points): 8 s on 16 vCPUs (AMD EPYC).", "Together these used 7.4 vCPU-minutes."]}}